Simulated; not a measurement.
{"material": "amorphous Zn₃₁Sn₃₀In₂₉Ga₁₀ oxide", "nominal_atomic_percent": {"Ga": 4.01, "In": 11.62, "O": 59.92, "Sn": 12.02, "Zn": 12.42}, "how_its_cells_were_made": "The learned potential PET-MAD-S 1.6 cooled 6 melts of about 100 atoms (starting temperature 3300 to 4000 K) at 73 to 87 K/ps, with its pressure corrected to DFT's, to 45% of their starting temperature, and then to 300 K in a few ps. VASP, in r²SCAN+rVV10 without spin, then relaxed each glass's atoms and volume at 0 K. Springs kept the hot anions from pairing. So fast a quench leaves more disorder than a real glass has, and the composition may really crystallise or unmix.", "cell": "Number 2 of 6. One cell's values scatter about the glass's.", "atoms_in_the_cell": {"Ga": 4, "In": 12, "O": 61, "Sn": 12, "Zn": 13}, "structure": {"method": "A learned potential's quench, last relaxed in r²SCAN+rVV10 by our DFT code.", "cubic_cell_side_angstrom": 10.885, "positions_angstrom": {"Ga": [[4.7, 0.28, 9.49], [0.08, 1.16, 3.3], [5.09, 8.32, 8.5], [8.1, 7.29, 7.96]], "In": [[9.13, 10.7, 8.35], [2.27, 3.33, 3.04], [8.26, 5.59, 5.29], [10.49, 8.74, 10.47], [5.48, 7.14, 0.71], [10.26, 8.7, 5.07], [4.85, 6.98, 5.52], [8.57, 4.05, 8.02], [7.4, 9.35, 5.57], [2.37, 3.51, 9.91], [2.32, 6.56, 10.0], [5.52, 5.07, 8.6]], "O": [[7.6, 3.72, 3.7], [9.21, 10.18, 6.34], [10.69, 1.09, 1.45], [3.74, 5.03, 9.77], [3.88, 0.17, 4.59], [9.23, 1.3, 3.99], [3.27, 8.42, 9.25], [5.54, 1.5, 10.56], [1.26, 9.74, 0.75], [6.75, 0.7, 5.42], [4.5, 3.27, 3.07], [1.96, 1.22, 2.78], [0.57, 10.41, 4.22], [7.29, 6.33, 1.63], [2.69, 2.63, 5.03], [3.22, 7.46, 0.77], [5.83, 6.91, 9.57], [8.08, 1.92, 1.57], [2.41, 10.61, 6.99], [6.56, 3.19, 8.73], [5.55, 8.94, 4.7], [3.27, 8.77, 3.14], [8.83, 9.31, 0.89], [9.26, 3.95, 6.13], [2.93, 2.64, 0.85], [0.22, 3.09, 3.7], [5.2, 0.37, 7.73], [5.17, 3.0, 6.14], [5.51, 9.55, 9.89], [6.04, 8.91, 1.74], [2.88, 2.63, 8.06], [3.82, 0.01, 1.32], [6.57, 8.36, 7.35], [0.99, 7.64, 3.09], [0.43, 1.63, 6.57], [9.13, 5.98, 8.95], [3.1, 6.17, 4.62], [9.79, 4.6, 1.6], [8.59, 8.89, 3.85], [0.91, 1.96, 9.95], [10.44, 6.94, 0.71], [1.42, 4.7, 6.51], [8.8, 7.46, 6.22], [0.94, 4.97, 10.11], [6.1, 3.64, 0.94], [6.38, 6.01, 4.45], [4.25, 5.5, 7.01], [5.81, 0.88, 2.8], [8.68, 8.75, 9.13], [2.88, 0.31, 9.75], [0.8, 7.67, 9.07], [8.41, 1.72, 7.51], [10.23, 6.04, 4.41], [7.19, 5.59, 7.35], [4.64, 5.89, 2.18], [0.31, 10.3, 8.72], [3.92, 8.35, 6.9], [1.03, 8.07, 6.14], [1.74, 5.21, 2.26], [8.98, 3.52, 10.02], [8.12, 0.57, 10.06]], "Sn": [[4.79, 2.03, 1.45], [9.92, 5.24, 10.59], [7.38, 2.45, 10.64], [10.78, 6.06, 2.53], [4.83, 9.98, 3.02], [1.87, 8.81, 7.76], [6.43, 1.8, 7.08], [1.5, 1.06, 8.23], [2.93, 6.82, 2.73], [3.25, 3.86, 6.49], [1.71, 0.88, 0.71], [6.26, 4.85, 2.71]], "Zn": [[2.01, 0.6, 5.15], [1.48, 9.5, 2.75], [7.33, 9.57, 10.51], [7.85, 8.14, 2.3], [7.36, 1.61, 3.69], [1.28, 6.29, 5.5], [3.19, 9.35, 0.16], [9.0, 0.3, 1.12], [0.19, 3.47, 5.66], [9.25, 3.14, 2.72], [9.46, 1.24, 5.87], [4.42, 10.13, 6.19], [4.66, 1.94, 4.55]]}}, "density": {"method": "The volume that VASP's r²SCAN+rVV10 gave after the learned potential's quench.", "known_error": "It was 4% from the measured density (root mean square) in 45 oxide glasses and dense films.", "g_per_cm3": 6.32}, "thermal_conductivity": {"method": "Calculated by the harmonic theory of Allen and Feldman, in r²SCAN+rVV10 without spin, by our plane-wave PAW DFT code. That relaxed the cell's atoms again at its volume, to 0.003 eV/Å, and found its force constants by perturbation theory, at 500 eV and Γ. They were interpolated to 4×4×4 wavevectors, with the long-ranged forces of the Born charges. A mode's diffusivity sums its couplings to the others by the heat flux, and we gave that sum's delta function a Gaussian's standard deviation of 0.99 meV, which is four spacings of the lower half of the modes. The modes have Bose–Einstein statistics, and the structure is frozen at every temperature. Anharmonicity, the long free paths of sound waves, any electrons' heat and a film's interfaces are left out.", "known_error": "It usually reads low, and it failed its check on films. For about 55 bulk oxide glasses at room temperature, it gave a median 0.8 of the measured value, and 0.65 to 1.1 for eight in ten. About a quarter of those were measured as diffusivities, which we multiplied by our own heat capacities. For 19 oxide and nitride films the median was 0.8 too, but that range was 0.5 to 1.6, and it predicted the changes between one laboratory's films no better than assuming none. In–Zn and In–Ga–Zn oxides read 0.45 to 0.75, and no oxide of Hf or Zr could be checked. Other temperatures are nearly unchecked, and the cold values can be much lower still, as Si₃N₄'s was at 100 K.", "at_300_k_w_per_m_k": 0.802, "along_x_y_and_z_at_300_k_w_per_m_k": [0.793, 0.791, 0.821], "by_temperature_w_per_m_k": {"100 K": 0.448, "150 K": 0.589, "200 K": 0.687, "250 K": 0.755, "300 K": 0.802, "400 K": 0.859, "500 K": 0.89, "600 K": 0.908}}, "dielectric_response": {"method": "Perturbation theory in r²SCAN+rVV10 by our DFT code, on a shifted 2×2×2 mesh, with the ions' part from the harmonic modes at Γ. One soft mode can dominate that part in a cell.", "known_error": "These weren't themselves checked against measurements. In 356 oxide cells both constants were a median 2% above those of a method in VASP, whose static constant erred by about 25% against measured oxides. That one was 1.6 to 1.8 times too high for five of nine films with much La or Zr, and only 0.4 to 0.6 of the four highest measured constants, those of Nb₂O₅, SrTa₂O₆, LaLuO₃ and a bismuth borate.", "electronic_dielectric_constant": 4.3, "static_dielectric_constant": 14.7, "mean_born_charges_e": {"Ga": 2.99, "In": 3.26, "O": -2.09, "Sn": 3.97, "Zn": 2.19}}, "run_times": ["r²SCAN+rVV10 relaxation, perturbation theory with a field and Allen–Feldman sums in our DFT code (102 atoms): 690 s on 16 vCPUs (AMD EPYC)."]}